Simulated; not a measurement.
{"formula": "Rb3U3Ge2O13", "space_group": "P-62c", "property": "refractive index and optical absorption", "method": {"name": "r²SCAN+U by independent particles, moved to HSE06's gap, without excitons, local fields, phonons or spin–orbit coupling", "program": "dft", "known_error": "We have no test on magnets, and in our tests on 54 other crystals with direct gaps over 1.2 eV, it missed the refractive index measured below the gap by 3% on average."}, "notes": ["In a magnet one shift for all transitions is crude, and those within an ion's own shell, which colour many such crystals, are missing. With uranium, spin–orbit coupling could lower the edge by anything from almost nothing to about 1.2 eV, and no value from this spectrum is corrected for that. If p, d or f levels of uranium form a band edge, spin–orbit coupling mixes them, which can brighten a weak or forbidden transition, though not one that parity forbids, and can shrink the spread between polarisations. r²SCAN+U misplaces the f levels of uranium, so the transitions from or to them are unreliable.", "Spin–orbit coupling, which is left out, splits a partly filled f shell, and may change the gap and this spectrum markedly.", "The onsets share the error of HSE06's gap. We have no test on such magnets, and in our tests on four magnetic dioxides of actinides HSE06 missed the measured gap by 0.3 eV on average.", "The remaining notes are on the crystal's structure and ground state.", "The ground state's moments on uranium are the spins alone, without the orbital moments that spin–orbit coupling brings. The real moments on uranium, and their order, may be quite different, or they may vanish.", "In our tests on UO₂, CeO₂ and CeF₃, the gap in r²SCAN+U was about 1 to 3 eV too narrow (against the measured gaps in Chen and Kaltsoyannis, J. Phys. Chem. C 126, 11426, 2022; Lukens et al., Chemical Science, 2023; and Itoh et al., Journal of Luminescence, 2009).", "With spin–orbit coupling a gap in r²SCAN+U is usually too narrow, so it needn't be nearer the real one than the gap without.", "r²SCAN+U can choose the wrong magnetic order, or give one to a crystal that really has none."], "caution": "The crystal's structure or ground state is in some doubt; see the notes after the results.", "structure": {"cell": {"a": 9.844, "c": 8.46}, "sites": [["Rb", "6h", 0.4159, 0.028, 0.25], ["U", "6g", 0.7615, 0, 0], ["Ge", "4f", "1/3", "2/3", 0.043], ["O", "2c", "1/3", "2/3", 0.25], ["O", "6g", 0.1852, 0, 0], ["O", "6h", 0.0127, 0.7596, 0.25], ["O", "12i", 0.1776, 0.6875, 0.5222]], "relaxed_in": "r²SCAN+U (U = 1 eV on uranium)", "starting_structure": "a measured one from the Crystallography Open Database"}, "values": {"refractive_index_at_long_wavelengths": 1.86, "electronic_permittivity": 3.47, "refractive_index_at_589_nm": 1.9, "refractive_index_at_589_nm_by_polarisation": {"across c": 1.88, "along c": 1.94}, "birefringence_at_long_wavelengths": 0.054, "birefringence_at_589_nm": 0.06, "abbe_number": 33, "onset_of_direct_absorption_at_1_per_μm_eV": 5.16, "onset_above_band_gap_eV": 1.31, "onset_of_direct_absorption_at_10_per_μm_eV": 5.28, "direct_absorption_at_589_nm_per_μm": 0, "efficiency_of_an_ideal_solar_cell_0.5_μm_thick_by_direct_absorption_percent": 0.0}, "ground_state": {"method": "r²SCAN+U", "program": "dft", "energy_above_hull_meV_per_atom": 0, "magnetic_order": "antiferromagnetic"}, "notes_on_the_results": {"notes": ["Every transition is moved up by 1.40 eV, which makes the least direct gap 3.85 eV, as in HSE06. That is also its band gap.", "The transition across r²SCAN+U's least direct gap, at Γ, is forbidden or nearly so: its Kane energy 2|p|²/m is under 0.01 eV. The first transition at that point whose mean Kane energy is 1 eV or more lies 1.51 eV higher.", "Direct absorption that is under 1 per μm, but can still matter in a thick piece, begins at the least direct gap of 3.85 eV.", "Some polarisation reaches 1 per μm at 5.01 eV, and at 5.22 eV all of them do, a spread of 0.21 eV. By axis, it is first reached at 5.22 eV across c and 5.01 eV along c. In between, the strongest absorption falls back to 0.97 per μm, at 5.10 eV.", "Up to 11 eV, the mean ε₂, smoothed by 0.1 eV, has peaks of 3.5 at 5.8 eV and 3.3 at 7.8 eV.", "The remaining notes are on the crystal's structure and ground state.", "The ground state's band edges weren't searched for again with spin–orbit coupling, so its gap with that may be too wide."]}, "run_times": {"this_property": ["HSE06 single point with band energies, 2 runs (42 atoms, 12 k-points, bands at 3 k-points, spin-polarised): 11 min each on 32 vCPUs (AMD EPYC).", "PBEsol+U single point, 2 runs (42 atoms, 2×2×2 k-mesh, spin-polarised): 94 to 98 s each on 4 vCPUs (AMD EPYC).", "PBEsol+U search for the lowest filling of the orbitals (42 atoms, 2×2×2 k-mesh, spin-polarised, light settings): 1.8 min on 4 vCPUs (AMD EPYC).", "r²SCAN+U single point with independent-particle optics, 2 runs (42 atoms, 80 k-points, spin-polarised): 7.9 min (1 k-point for the optics, 135 empty bands) and 3.0 h (215 empty bands, k·p interpolation between the k-points) on 16 vCPUs (AMD EPYC).", "Together these used 62 vCPU-hours."]}}